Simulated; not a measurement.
{"formula": "Cs2ZrMo3O12", "space_group": "C2/c", "property": "infrared spectrum", "method": {"name": "r²SCAN, from the harmonic vibrations at Γ and the Born charges", "program": "dft", "known_error": "In our tests of r²SCAN on 200 measured infrared and Raman lines of 41 crystals, half of the frequencies were within 1.6% and nine in ten within 7%, soft ones worst, but no intensity was compared with a measurement."}, "notes": ["By symmetry, the optical modes are 25Ag + 26Bg, seen in Raman spectra alone; and 27Au + 27Bu, seen in infrared spectra alone.", "Only a few kinds of bond are examined in naming a mode's motion, so it may also stretch others.", "The lines are at their harmonic, transverse frequencies. Stability away from Γ wasn't calculated. Intensities are areas, averaged over directions and for a mole of the formula as it's written. A relative one has the largest as 100, and is null where symmetry forbids the line. Brackets give the direction of the field that is absorbed. Only the main shares of the kinetic energy are given.", "The remaining notes are on the crystal's structure and ground state.", "In a wide-gap oxide of Ti, V, Nb, Ta, Mo or W, the gap in r²SCAN is typically 0 to 15% below the measured edge of absorption, by our tests."], "caution": "Some of these results are doubtful; see the notes after them.", "values": {"infrared_active_lines": 54, "strongest_line_cm-1": 696, "its_intensity_km_per_mol": 5428, "total_intensity_km_per_mol": 15184, "highest_polar_longitudinal_frequency_cm-1": 973, "lines": [{"frequency_cm-1": 22, "symmetry": "Bg", "relative_intensity": null, "raman_active": true, "kinetic_energy": "O 41%, Mo 40%, Cs 20%", "motion": "shifts MoO₄ groups"}, {"frequency_cm-1": 34, "symmetry": "Bu (⊥ b)", "relative_intensity": 0, "raman_active": false, "kinetic_energy": "Cs 82%"}, {"frequency_cm-1": 36, "symmetry": "Ag", "relative_intensity": null, "raman_active": true, "kinetic_energy": "Cs 88%"}, {"frequency_cm-1": 40, "symmetry": "Au (∥ b)", "relative_intensity": 0, "raman_active": false, "kinetic_energy": "Cs 80%"}, {"frequency_cm-1": 42, "symmetry": "Bg", "relative_intensity": null, "raman_active": true, "kinetic_energy": "Cs 53%, O 25%, Mo 22%"}, {"frequency_cm-1": 44, "symmetry": "Bg", "relative_intensity": null, "raman_active": true, "kinetic_energy": "Cs 73%"}, {"frequency_cm-1": 50, "symmetry": "Au (∥ b)", "relative_intensity": 0, "raman_active": false, "kinetic_energy": "Cs 38%, O 28%, Mo 20%"}, {"frequency_cm-1": 54, "symmetry": "Ag", "relative_intensity": null, "raman_active": true, "kinetic_energy": "Cs 82%"}, {"frequency_cm-1": 58, "symmetry": "Ag", "relative_intensity": null, "raman_active": true, "kinetic_energy": "Cs 77%"}, {"frequency_cm-1": 58, "symmetry": "Au (∥ b)", "relative_intensity": 0, "raman_active": false, "kinetic_energy": "Cs 60%, O 18%"}, {"frequency_cm-1": 63, "symmetry": "Bu (⊥ b)", "relative_intensity": 0, "raman_active": false, "kinetic_energy": "Mo 52%, O 32%", "motion": "shifts MoO₄ groups"}, {"frequency_cm-1": 63, "symmetry": "Bg", "relative_intensity": null, "raman_active": true, "kinetic_energy": "Cs 92%"}, {"frequency_cm-1": 63, "symmetry": "Au (∥ b)", "relative_intensity": 0, "raman_active": false, "kinetic_energy": "Cs 50%, O 23%"}, {"frequency_cm-1": 65, "symmetry": "Bu (⊥ b)", "relative_intensity": 0, "raman_active": false, "kinetic_energy": "Cs 51%, O 25%"}, {"frequency_cm-1": 68, "symmetry": "Ag", "relative_intensity": null, "raman_active": true, "kinetic_energy": "O 56%, Cs 24%, Mo 20%"}, {"frequency_cm-1": 68, "symmetry": "Bu (⊥ b)", "relative_intensity": 0, "raman_active": false, "kinetic_energy": "Cs 42%, O 30%, Mo 22%"}, {"frequency_cm-1": 74, "symmetry": "Bg", "relative_intensity": null, "raman_active": true, "kinetic_energy": "Cs 48%, Mo 29%, O 23%"}, {"frequency_cm-1": 78, "symmetry": "Bg", "relative_intensity": null, "raman_active": true, "kinetic_energy": "Mo 51%, O 40%", "motion": "shifts MoO₄ groups"}, {"frequency_cm-1": 78, "symmetry": "Bu (⊥ b)", "relative_intensity": 0, "raman_active": false, "kinetic_energy": "Cs 39%, Mo 33%, O 27%"}, {"frequency_cm-1": 78, "symmetry": "Au (∥ b)", "relative_intensity": 0, "raman_active": false, "kinetic_energy": "O 62%, Mo 23%"}, {"frequency_cm-1": 79, "symmetry": "Bu (⊥ b)", "relative_intensity": 0, "raman_active": false, "kinetic_energy": "O 54%, Zr 21%, Mo 18%"}, {"frequency_cm-1": 81, "symmetry": "Ag", "relative_intensity": null, "raman_active": true, "kinetic_energy": "Mo 49%, O 29%, Cs 22%", "motion": "shifts MoO₄ groups"}, {"frequency_cm-1": 87, "symmetry": "Ag", "relative_intensity": null, "raman_active": true, "kinetic_energy": "O 87%", "motion": "turns MoO₄ groups"}, {"frequency_cm-1": 92, "symmetry": "Bu (⊥ b)", "relative_intensity": 0, "raman_active": false, "kinetic_energy": "Mo 48%, O 41%", "motion": "shifts MoO₄ groups"}, {"frequency_cm-1": 96, "symmetry": "Au (∥ b)", "relative_intensity": 0, "raman_active": false, "kinetic_energy": "Mo 49%, O 31%, Cs 16%", "motion": "shifts MoO₄ groups"}, {"frequency_cm-1": 96, "symmetry": "Au (∥ b)", "relative_intensity": 0, "raman_active": false, "kinetic_energy": "O 44%, Mo 41%", "motion": "shifts MoO₄ groups"}, {"frequency_cm-1": 104, "symmetry": "Bg", "relative_intensity": null, "raman_active": true, "kinetic_energy": "O 51%, Mo 44%", "motion": "shifts MoO₄ groups"}, {"frequency_cm-1": 112, "symmetry": "Ag", "relative_intensity": null, "raman_active": true, "kinetic_energy": "O 58%, Mo 40%", "motion": "shifts MoO₄ groups"}, {"frequency_cm-1": 120, "symmetry": "Bu (⊥ b)", "relative_intensity": 0, "raman_active": false, "kinetic_energy": "O 88%", "motion": "turns MoO₄ groups"}, {"frequency_cm-1": 122, "symmetry": "Au (∥ b)", "relative_intensity": 0, "raman_active": false, "kinetic_energy": "O 84%", "motion": "turns MoO₄ groups"}, {"frequency_cm-1": 123, "symmetry": "Bg", "relative_intensity": null, "raman_active": true, "kinetic_energy": "O 94%", "motion": "turns MoO₄ groups"}, {"frequency_cm-1": 135, "symmetry": "Bu (⊥ b)", "relative_intensity": 0, "raman_active": false, "kinetic_energy": "O 88%", "motion": "turns MoO₄ groups"}, {"frequency_cm-1": 140, "symmetry": "Ag", "relative_intensity": null, "raman_active": true, "kinetic_energy": "O 58%, Mo 41%", "motion": "shifts MoO₄ groups"}, {"frequency_cm-1": 140, "symmetry": "Bg", "relative_intensity": null, "raman_active": true, "kinetic_energy": "Mo 50%, O 49%", "motion": "shifts MoO₄ groups"}, {"frequency_cm-1": 153, "symmetry": "Bu (⊥ b)", "relative_intensity": 0, "raman_active": false, "kinetic_energy": "O 70%, Zr 17%", "motion": "turns MoO₄ groups"}, {"frequency_cm-1": 153, "symmetry": "Au (∥ b)", "relative_intensity": 0, "raman_active": false, "kinetic_energy": "O 67%, Zr 21%", "motion": "turns MoO₄ groups"}, {"frequency_cm-1": 163, "symmetry": "Ag", "relative_intensity": null, "raman_active": true, "kinetic_energy": "O 65%, Mo 35%"}, {"frequency_cm-1": 170, "symmetry": "Au (∥ b)", "relative_intensity": 0, "raman_active": false, "kinetic_energy": "O 87%", "motion": "turns MoO₄ groups"}, {"frequency_cm-1": 173, "symmetry": "Bu (⊥ b)", "relative_intensity": 3, "raman_active": false, "kinetic_energy": "O 83%, Zr 15%", "motion": "turns MoO₄ groups"}, {"frequency_cm-1": 174, "symmetry": "Bg", "relative_intensity": null, "raman_active": true, "kinetic_energy": "O 93%", "motion": "turns MoO₄ groups"}, {"frequency_cm-1": 192, "symmetry": "Ag", "relative_intensity": null, "raman_active": true, "kinetic_energy": "O 94%", "motion": "turns MoO₄ groups"}, {"frequency_cm-1": 197, "symmetry": "Bg", "relative_intensity": null, "raman_active": true, "kinetic_energy": "O 90%", "motion": "turns MoO₄ groups"}, {"frequency_cm-1": 203, "symmetry": "Bg", "relative_intensity": null, "raman_active": true, "kinetic_energy": "O 71%, Mo 29%"}, {"frequency_cm-1": 208, "symmetry": "Ag", "relative_intensity": null, "raman_active": true, "kinetic_energy": "O 68%, Mo 32%"}, {"frequency_cm-1": 220, "symmetry": "Au (∥ b)", "relative_intensity": 1, "raman_active": false, "kinetic_energy": "O 41%, Zr 38%, Mo 21%"}, {"frequency_cm-1": 222, "symmetry": "Bu (⊥ b)", "relative_intensity": 17, "raman_active": false, "kinetic_energy": "Zr 59%, O 38%"}, {"frequency_cm-1": 224, "symmetry": "Au (∥ b)", "relative_intensity": 0, "raman_active": false, "kinetic_energy": "O 52%, Zr 47%"}, {"frequency_cm-1": 224, "symmetry": "Bg", "relative_intensity": null, "raman_active": true, "kinetic_energy": "O 93%", "motion": "turns MoO₄ groups"}, {"frequency_cm-1": 227, "symmetry": "Bu (⊥ b)", "relative_intensity": 0, "raman_active": false, "kinetic_energy": "O 62%, Zr 36%"}, {"frequency_cm-1": 237, "symmetry": "Bu (⊥ b)", "relative_intensity": 1, "raman_active": false, "kinetic_energy": "O 50%, Zr 26%, Mo 24%"}, {"frequency_cm-1": 248, "symmetry": "Bg", "relative_intensity": null, "raman_active": true, "kinetic_energy": "O 90%", "motion": "bends MoO₄ groups"}, {"frequency_cm-1": 250, "symmetry": "Au (∥ b)", "relative_intensity": 2, "raman_active": false, "kinetic_energy": "O 58%, Zr 32%"}, {"frequency_cm-1": 273, "symmetry": "Bu (⊥ b)", "relative_intensity": 0, "raman_active": false, "kinetic_energy": "O 90%", "motion": "bends MoO₄ groups"}, {"frequency_cm-1": 282, "symmetry": "Ag", "relative_intensity": null, "raman_active": true, "kinetic_energy": "O 94%", "motion": "bends MoO₄ groups"}, {"frequency_cm-1": 287, "symmetry": "Bg", "relative_intensity": null, "raman_active": true, "kinetic_energy": "O 89%", "motion": "bends MoO₄ groups"}, {"frequency_cm-1": 293, "symmetry": "Au (∥ b)", "relative_intensity": 2, "raman_active": false, "kinetic_energy": "O 78%, Zr 20%", "motion": "bends MoO₄ groups"}, {"frequency_cm-1": 306, "symmetry": "Au (∥ b)", "relative_intensity": 0, "raman_active": false, "kinetic_energy": "O 74%, Zr 17%", "motion": "bends MoO₄ groups"}, {"frequency_cm-1": 307, "symmetry": "Ag", "relative_intensity": null, "raman_active": true, "kinetic_energy": "O 99%", "motion": "bends MoO₄ groups"}, {"frequency_cm-1": 316, "symmetry": "Bu (⊥ b)", "relative_intensity": 0, "raman_active": false, "kinetic_energy": "O 88%", "motion": "bends MoO₄ groups"}, {"frequency_cm-1": 319, "symmetry": "Au (∥ b)", "relative_intensity": 3, "raman_active": false, "kinetic_energy": "O 90%", "motion": "bends MoO₄ groups"}, {"frequency_cm-1": 320, "symmetry": "Ag", "relative_intensity": null, "raman_active": true, "kinetic_energy": "O 94%", "motion": "bends MoO₄ groups"}, {"frequency_cm-1": 329, "symmetry": "Au (∥ b)", "relative_intensity": 0, "raman_active": false, "kinetic_energy": "O 97%", "motion": "bends MoO₄ groups"}, {"frequency_cm-1": 333, "symmetry": "Bg", "relative_intensity": null, "raman_active": true, "kinetic_energy": "O 90%", "motion": "bends MoO₄ groups"}, {"frequency_cm-1": 333, "symmetry": "Bu (⊥ b)", "relative_intensity": 5, "raman_active": false, "kinetic_energy": "O 76%", "motion": "bends MoO₄ groups"}, {"frequency_cm-1": 336, "symmetry": "Ag", "relative_intensity": null, "raman_active": true, "kinetic_energy": "O 90%", "motion": "bends MoO₄ groups"}, {"frequency_cm-1": 348, "symmetry": "Au (∥ b)", "relative_intensity": 0, "raman_active": false, "kinetic_energy": "O 92%", "motion": "bends MoO₄ groups"}, {"frequency_cm-1": 353, "symmetry": "Bu (⊥ b)", "relative_intensity": 2, "raman_active": false, "kinetic_energy": "O 74%, Mo 20%", "motion": "bends MoO₄ groups"}, {"frequency_cm-1": 356, "symmetry": "Ag", "relative_intensity": null, "raman_active": true, "kinetic_energy": "O 92%", "motion": "bends MoO₄ groups"}, {"frequency_cm-1": 360, "symmetry": "Bg", "relative_intensity": null, "raman_active": true, "kinetic_energy": "O 88%", "motion": "bends MoO₄ groups"}, {"frequency_cm-1": 364, "symmetry": "Bu (⊥ b)", "relative_intensity": 0, "raman_active": false, "kinetic_energy": "O 86%", "motion": "bends MoO₄ groups"}, {"frequency_cm-1": 366, "symmetry": "Ag", "relative_intensity": null, "raman_active": true, "kinetic_energy": "O 90%", "motion": "bends MoO₄ groups"}, {"frequency_cm-1": 366, "symmetry": "Au (∥ b)", "relative_intensity": 4, "raman_active": false, "kinetic_energy": "O 77%", "motion": "bends MoO₄ groups"}, {"frequency_cm-1": 370, "symmetry": "Bg", "relative_intensity": null, "raman_active": true, "kinetic_energy": "O 77%, Mo 23%", "motion": "bends MoO₄ groups"}, {"frequency_cm-1": 373, "symmetry": "Bu (⊥ b)", "relative_intensity": 2, "raman_active": false, "kinetic_energy": "O 71%", "motion": "bends MoO₄ groups"}, {"frequency_cm-1": 375, "symmetry": "Au (∥ b)", "relative_intensity": 0, "raman_active": false, "kinetic_energy": "O 73%, Mo 18%", "motion": "bends MoO₄ groups"}, {"frequency_cm-1": 376, "symmetry": "Ag", "relative_intensity": null, "raman_active": true, "kinetic_energy": "O 83%, Mo 17%", "motion": "bends MoO₄ groups"}, {"frequency_cm-1": 379, "symmetry": "Bg", "relative_intensity": null, "raman_active": true, "kinetic_energy": "O 88%", "motion": "bends MoO₄ groups"}, {"frequency_cm-1": 389, "symmetry": "Au (∥ b)", "relative_intensity": 4, "raman_active": false, "kinetic_energy": "O 77%", "motion": "bends MoO₄ groups"}, {"frequency_cm-1": 397, "symmetry": "Bu (⊥ b)", "relative_intensity": 7, "raman_active": false, "kinetic_energy": "O 79%", "motion": "bends MoO₄ groups"}, {"frequency_cm-1": 401, "symmetry": "Ag", "relative_intensity": null, "raman_active": true, "kinetic_energy": "O 91%", "motion": "bends MoO₄ groups"}, {"frequency_cm-1": 437, "symmetry": "Bg", "relative_intensity": null, "raman_active": true, "kinetic_energy": "O 77%, Mo 23%", "motion": "bends MoO₄ groups"}, {"frequency_cm-1": 696, "symmetry": "Bu (⊥ b)", "relative_intensity": 100, "raman_active": false, "kinetic_energy": "O 75%, Mo 24%", "motion": "stretches Mo–O antisymmetrically"}, {"frequency_cm-1": 718, "symmetry": "Au (∥ b)", "relative_intensity": 0, "raman_active": false, "kinetic_energy": "O 77%, Mo 23%", "motion": "stretches Mo–O antisymmetrically"}, {"frequency_cm-1": 719, "symmetry": "Ag", "relative_intensity": null, "raman_active": true, "kinetic_energy": "O 81%, Mo 19%", "motion": "stretches Mo–O antisymmetrically"}, {"frequency_cm-1": 735, "symmetry": "Bu (⊥ b)", "relative_intensity": 3, "raman_active": false, "kinetic_energy": "O 80%, Mo 20%", "motion": "stretches Mo–O antisymmetrically"}, {"frequency_cm-1": 739, "symmetry": "Bg", "relative_intensity": null, "raman_active": true, "kinetic_energy": "O 82%, Mo 18%", "motion": "stretches Mo–O antisymmetrically"}, {"frequency_cm-1": 789, "symmetry": "Bu (⊥ b)", "relative_intensity": 42, "raman_active": false, "kinetic_energy": "O 84%, Mo 15%", "motion": "stretches Mo–O antisymmetrically"}, {"frequency_cm-1": 802, "symmetry": "Au (∥ b)", "relative_intensity": 6, "raman_active": false, "kinetic_energy": "O 85%, Mo 15%", "motion": "stretches Mo–O antisymmetrically"}, {"frequency_cm-1": 817, "symmetry": "Ag", "relative_intensity": null, "raman_active": true, "kinetic_energy": "O 84%, Mo 16%", "motion": "stretches Mo–O antisymmetrically"}, {"frequency_cm-1": 818, "symmetry": "Bg", "relative_intensity": null, "raman_active": true, "kinetic_energy": "O 86%", "motion": "stretches Mo–O antisymmetrically"}, {"frequency_cm-1": 825, "symmetry": "Au (∥ b)", "relative_intensity": 29, "raman_active": false, "kinetic_energy": "O 85%", "motion": "stretches Mo–O antisymmetrically"}, {"frequency_cm-1": 902, "symmetry": "Au (∥ b)", "relative_intensity": 18, "raman_active": false, "kinetic_energy": "O 81%, Mo 19%", "motion": "stretches Mo–O antisymmetrically"}, {"frequency_cm-1": 904, "symmetry": "Ag", "relative_intensity": null, "raman_active": true, "kinetic_energy": "O 82%, Mo 18%", "motion": "stretches Mo–O antisymmetrically"}, {"frequency_cm-1": 908, "symmetry": "Bu (⊥ b)", "relative_intensity": 0, "raman_active": false, "kinetic_energy": "O 81%, Mo 19%", "motion": "stretches Mo–O antisymmetrically"}, {"frequency_cm-1": 912, "symmetry": "Bg", "relative_intensity": null, "raman_active": true, "kinetic_energy": "O 81%, Mo 19%", "motion": "stretches Mo–O antisymmetrically"}, {"frequency_cm-1": 922, "symmetry": "Bg", "relative_intensity": null, "raman_active": true, "kinetic_energy": "O 80%, Mo 20%", "motion": "stretches Mo–O antisymmetrically"}, {"frequency_cm-1": 923, "symmetry": "Bu (⊥ b)", "relative_intensity": 19, "raman_active": false, "kinetic_energy": "O 81%, Mo 19%", "motion": "stretches Mo–O antisymmetrically"}, {"frequency_cm-1": 947, "symmetry": "Ag", "relative_intensity": null, "raman_active": true, "kinetic_energy": "O 87%", "motion": "stretches Mo–O antisymmetrically"}, {"frequency_cm-1": 959, "symmetry": "Bg", "relative_intensity": null, "raman_active": true, "kinetic_energy": "O 90%", "motion": "stretches Mo–O"}, {"frequency_cm-1": 960, "symmetry": "Au (∥ b)", "relative_intensity": 0, "raman_active": false, "kinetic_energy": "O 94%", "motion": "stretches Mo–O"}, {"frequency_cm-1": 962, "symmetry": "Ag", "relative_intensity": null, "raman_active": true, "kinetic_energy": "O 95%", "motion": "stretches Mo–O"}, {"frequency_cm-1": 964, "symmetry": "Bg", "relative_intensity": null, "raman_active": true, "kinetic_energy": "O 92%", "motion": "stretches Mo–O"}, {"frequency_cm-1": 964, "symmetry": "Bu (⊥ b)", "relative_intensity": 0, "raman_active": false, "kinetic_energy": "O 93%", "motion": "stretches Mo–O"}, {"frequency_cm-1": 971, "symmetry": "Ag", "relative_intensity": null, "raman_active": true, "kinetic_energy": "O 96%", "motion": "stretches Mo–O"}, {"frequency_cm-1": 972, "symmetry": "Au (∥ b)", "relative_intensity": 0, "raman_active": false, "kinetic_energy": "O 95%", "motion": "stretches Mo–O"}]}, "structure": {"cell": {"a": 19.447, "b": 6.986, "c": 10.843, "beta": 105.52}, "sites": [["Cs", "8f", 0.1663, 0.4656, 0.0644], ["Zr", "4a", 0, 0, 0], ["Mo", "4e", 0, 0.6111, 0.25], ["Mo", "8f", 0.1311, 0.0966, 0.3207], ["O", "8f", 0.011, 0.2427, 0.8924], ["O", "8f", 0.074, 0.4672, 0.2684], ["O", "8f", 0.077, 0.1404, 0.4316], ["O", "8f", 0.0814, 0.0972, 0.1525], ["O", "8f", 0.1665, 0.1296, 0.8548], ["O", "8f", 0.2036, 0.2484, 0.3471]], "relaxed_in": "r²SCAN", "starting_structure": "a calculated one from the Materials Cloud three-dimensional crystals database, as copied in the data set Massive Atomic Diversity"}, "ground_state": {"method": "r²SCAN", "program": "dft", "energy_above_hull_meV_per_atom": 0, "magnetic_order": "none"}, "notes_on_the_results": {"notes": ["The Born charges, as means over directions and each element's atoms, are 1.39 for Cs, 6.43 for Zr, 4.05 for Mo and −1.78 for O. A line's dipole needn't follow from the mean Born charges, since their principal values run from 5.37 to 8.36 for Zr, from 2.96 to 4.49 for Mo and from −5.04 to −0.52 for O.", "The lowest vibration at Γ, at 22 cm⁻¹, is too near zero to tell whether the crystal would distort."]}, "run_times": {"this_property": ["r²SCAN DFPT Γ-point phonons, permittivity and Born charges with their ground state (36 atoms, 16 k-points, further k-points of its own for the field's response): 3.4 min on 16 vCPUs (Intel Xeon)."]}}